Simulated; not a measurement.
{"formula": "TlSbH2F8", "space_group": "C2/m", "property": "relaxed structure and formation energy", "method": {"name": "r²SCAN+rVV10", "program": "our DFT code", "known_error": "On layered crystals in our tests, it missed measured formation enthalpies by 0.08 eV per atom and volumes by 1.9% on average; but in 131 F-rich crystals, r²SCAN+rVV10, mostly without a U, made every volume smaller than the measured one, by 6% on average. Its competing phases and elements may have used any of our builds. Put on one zero, their energies agreed within 0.13 meV per atom in nine of ten, but about one magnetic run in fifty ended in another state."}, "notes": ["The values with spin–orbit coupling rest on a further run, with no atom moved. All the others leave it out. In our tests on six compounds, our DFT code and VASP differed by 0.01 eV per atom on average in the coupling's effect on the formation energy.", "The hull is built from a list of measured and predicted phases of these elements, in the same method. Most of those were relaxed by a learned potential and then loosely by DFT, which in a few left the potential's cell as it was.", "Without spin–orbit coupling, which lowers free atoms of Tl, Pb, Bi and Po, the cohesive energy is too high.", "A label such as F1 counts that element's sites, in the structure's order.", "The formation energy is relative to hcp Tl, rhombohedral Sb, H₂ molecules and F₂ molecules.", "Our list of phases has no other structure of this formula, so none was compared.", "Without spin–orbit coupling, the gap in r²SCAN+rVV10 of a halide of Tl or Pb is typically about 10% too narrow."], "values": {"formation_energy_eV_per_atom": -2.184, "energy_above_hull_meV_per_atom": 43, "cohesive_energy_eV_per_atom": 3.59, "band_gap_eV": 4.75, "gap_is_direct": false, "least_direct_gap_eV": 5.19, "density_g_per_cm3": 4.59, "volume_Å3_per_atom": 14.47, "magnetic_order": "none", "formation_energy_with_spin_orbit_eV_per_atom": -2.163, "band_gap_with_spin_orbit_eV": 4.71, "least_direct_gap_with_spin_orbit_eV": 5.16, "dimensions_of_bonding": 3, "is_polar": false, "nearest_neighbours_Å": {"H–F": 0.95, "Sb–F": 1.89, "Tl–F": 2.85}, "neighbours": {"Tl": "10 F (4 at 2.85, 2 at 3.03 and 4 at 3.13 Å)", "Sb": "6 F (4 at 1.89 and 2 at 1.90 Å) [SbF₆ octahedron]", "H": "1 F at 0.95 Å, facing 1 F at 1.77 Å (F–H···F 154°)", "F1": "1 H at 1.77 Å (bonded to another atom) and 1 Sb at 1.90 Å", "F2": "1 H at 0.95 Å and 3 Tl (1 at 3.03 and 2 at 3.13 Å)", "F3": "1 Sb at 1.89 Å and 1 Tl at 2.85 Å (Sb–F–Tl 109°)"}, "shortest_distances_of_other_pairs_Å": {"Tl–Sb": 3.9}, "lowest_mixture_of_other_formulas": [{"formula": "TlSbF6", "space_group": "R-3", "share_of_atoms": 0.667, "formation_energy_eV_per_atom": -2.502, "structure_is_by_analogy": true}, {"formula": "HF", "space_group": "Cmc2_1", "share_of_atoms": 0.333, "formation_energy_eV_per_atom": -1.678, "structure_is_from": "our own calculations"}], "energy_above_that_mixture_meV_per_atom": 43}, "structure": {"cell": {"a": 8.322, "b": 5.456, "c": 7.797, "beta": 101.18}, "sites": [["Tl", "2a", 0, 0, 0], ["Sb", "2c", 0, 0, 0.5], ["H", "4i", 0.3268, 0, 0.7628], ["F", "4i", 0.2323, 0, 0.5392], ["F", "4i", 0.3272, 0, 0.8842], ["F", "8j", 0.0102, 0.2399, 0.6773]], "relaxed_in": "r²SCAN+rVV10", "before_relaxation": {"source": "a calculated one from the Alexandria database", "space_group": "P-1", "cell": {"a": 4.999, "b": 5.108, "c": 8.083, "alpha": 99.49, "beta": 90.38, "gamma": 110.68}, "sites": [["Tl", "1a", 0, 0, 0], ["Sb", "1b", 0, 0, 0.5], ["H", "2i", 0.444, 0.6782, 0.2062], ["F", "2i", 0.2232, 0.1991, 0.3365], ["F", "2i", 0.223, 0.7652, 0.4857], ["F", "2i", 0.2564, 0.259, 0.6881], ["F", "2i", 0.3182, 0.6498, 0.1082]]}}, "notes_on_the_results": {"notes": ["DFT reaches this structure both by itself and after a learned potential has taken the relaxation's first steps. No distortion of lower symmetry was looked for, except any that an order of spins or orbitals brings, so the crystal may be unstable against one.", "The crystal's relaxation began in space group P-1 with 12 atoms in the primitive cell, and ended within 0.03 Å of the higher symmetry of space group C2/m.", "Through its 10 F, Tl shares edges with 6 Tl and 2 Sb. Through its 6 F, Sb shares edges with 2 Tl.", "The crystal's strongest bonds, judged by their lengths, formed layers before its relaxation, and now form a three-dimensional network. A bond that joins them, Tl–F, has shortened from 3.44 to 3.13 Å.", "No moments survive from a start with parallel spins.", "The band gap is indirect, from a point near k = (0.05, 0.62, −0.5) to the zone-boundary point k = (0, 0, 0.5). The least direct gap lies at the zone-boundary point k = (0, 0, 0.5). Here k is in the reciprocal axes of the conventional cell."]}, "run_times": {"relaxation_and_ground_state": ["The learned potential PET-MAD, first guess at the structure, which DFT may not use (12 atoms): 18 s on 4 vCPUs (AMD EPYC).", "Our DFT code, r²SCAN+rVV10 single point, 2 runs (12 atoms, 60 k-points, spin-polarised): 7 to 11 s each on 16 vCPUs (Intel Xeon).", "Our DFT code, r²SCAN+rVV10 single point (12 atoms, 32 k-points): 14 s on 4 vCPUs (Intel Xeon).", "Our DFT code, r²SCAN+rVV10 relaxation, 5 runs (12 atoms): from 5 s (32 k-points, 2 steps) to 21 s (60 k-points, 11 steps) on 16 vCPUs, summing to 53 s.", "Our DFT code, r²SCAN+rVV10 single point with band energies, 2 runs (12 atoms, 60 k-points): 6 s (bands at 54 k-points) and 9 s (bands at 211 k-points) on 16 vCPUs (Intel Xeon).", "Our DFT code, r²SCAN+rVV10 single point with band energies (12 atoms, 60 k-points, bands at 15 k-points): 22 s on 4 vCPUs (Intel Xeon).", "Our DFT code, r²SCAN+rVV10+SOC single point with band energies (12 atoms, 32 k-points, bands at 13 k-points): 8 s on 16 vCPUs (Intel Xeon).", "Together these used 29 vCPU-minutes."]}}